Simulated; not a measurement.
{"material": "amorphous Al₀.₈Sc₀.₂O₁.₅ on Si", "family": "amorphous insulators on silicon, germanium and other cubic channels", "design": {"channel": "Si", "host": "Al", "guest": "Sc", "share": 0.2, "nitrogen": 0}, "what": "one cell of amorphous Al₀.₈Sc₀.₂O₁.₅", "formula": "Al40Sc10O75", "method": "Quenched from the melt with the learned potential PET-MAD, which also gave the vibrations, and relaxed with its cell in r²SCAN (our DFT code). The gap with vibrations is from one snapshot, so its difference from the gap at rest is noisy. A gap is at Γ. It passes over one filled level for every 20 anions, and up to as many empty ones that are spread over fewer than ten atoms. Our DFT code is version 0.2.0, and VASP is version 6.6.1, in our patched build r10. PET-MAD gives forces in two ways, as the gradient of its energy and by a quicker direct prediction, which needn't agree with it. This cell was quenched with the gradient, and the glasses in the method's own check against measurements with the direct forces. The optical permittivity is from r²SCAN in VASP.", "check_against_measurements": {"summary": "This method failed its check, against internal photoemission from one group on 12 channels and photoemission from seven groups on silicon. Between channels, a change in the insulator's conduction edge over the channel's valence edge was 0.68 eV off (root mean square), where 0.5 was allowed and predicting no change gives 0.70. A change of insulator was 0.69 eV off for electrons, against 0.64, and 0.87 for holes, against 0.92. Without silica, both were about twice as far off as predicting no change. Against internal photoemission, the conduction edges of insulators other than silica lay 0.5 eV too low on silicon, on average, and 0.5 eV too high on germanium. Barriers for holes were 0.7 eV too high on average, and Al₂O₃'s and HfO₂'s on silicon 0.9 to 2.3 eV too high. Nine of the alloy channels weren't compared, SiGe among them. The channel's gap, which the barrier for electrons subtracts, is unchecked, as are the density, the permittivity and the bonds.", "properties": {}}, "caveats": ["By our own rule, a cell is partly crystallised if its cations' strongest Bragg peak is over half a perfect crystal's. Glassy ones have 0.15 to 0.4 of it, and some lie between.", "The hybrid's gaps of these glasses can miss those of real films by about 2 eV either way. Silica's is 9.9 eV against a measured 8.9 (Afanas'ev and Stesmans, 2000)."], "quench_ps": 13.8, "partly_crystallised": false, "density_g_cm3": 3.193, "optical_permittivity_zz": 3.017, "gap_ev": {"r2scan": 4.608, "hse06": 5.716, "dielectric_dependent_pbe0": 7.278, "dielectric_dependent_pbe0_with_vibrations": 6.893}, "cations": {"Al": {"anions_around": 4.525, "median_bond_angstrom": 1.802}, "Sc": {"anions_around": 6.0, "median_bond_angstrom": 2.109}}, "largest_force_left_ev_angstrom": 0.032, "structure_from_learned_potential": {"lattice_angstrom": [[11.208, 0.0, 0.0], [0.0, 11.208, 0.0], [0.0, 0.0, 11.208]], "sites_fractional": [["Sc", 0.4889, 0.4871, 0.9348], ["O", 0.8604, 0.0149, 0.7015], ["O", 0.2603, 0.919, 0.9197], ["O", 0.0742, 0.911, 0.3089], ["O", 0.6403, 0.9688, 0.8256], ["O", 0.1914, 0.2634, 0.4673], ["O", 0.8712, 0.7658, 0.5981], ["Al", 0.9076, 0.4777, 0.6336], ["O", 0.2984, 0.8083, 0.4855], ["O", 0.8917, 0.7955, 0.1632], ["O", 0.1159, 0.1392, 0.6784], ["O", 0.6689, 0.4831, 0.3627], ["O", 0.0634, 0.0337, 0.8726], ["O", 0.3276, 0.4906, 0.5701], ["Al", 0.4468, 0.8468, 0.5217], ["O", 0.0015, 0.4616, 0.2916], ["Al", 0.9065, 0.7715, 0.0043], ["Al", 0.1395, 0.164, 0.8344], ["Sc", 0.6609, 0.3632, 0.6969], ["Sc", 0.696, 0.2759, 0.9917], ["O", 0.5715, 0.3149, 0.8694], ["Al", 0.816, 0.7416, 0.4504], ["Al", 0.2478, 0.7901, 0.8033], ["Al", 0.1112, 0.9548, 0.0009], ["Al", 0.3043, 0.6549, 0.5443], ["Sc", 0.3752, 0.7859, 0.0133], ["Al", 0.497, 0.9658, 0.759], ["O", 0.8541, 0.3011, 0.2665], ["O", 0.2753, 0.1975, 0.9094], ["Al", 0.6347, 0.5043, 0.2021], ["Al", 0.7534, 0.6742, 0.666], ["Al", 0.3522, 0.0536, 0.9747], ["O", 0.7474, 0.8214, 0.3362], ["O", 0.4837, 0.9773, 0.6018], ["Sc", 0.5496, 0.1442, 0.5382], ["Sc", 0.0361, 0.9756, 0.7], ["Al", 0.8411, 0.4567, 0.332], ["O", 0.6933, 0.0132, 0.4897], ["O", 0.1283, 0.5161, 0.8567], ["O", 0.0636, 0.8014, 0.0062], ["Al", 0.421, 0.2431, 0.8249], ["O", 0.2587, 0.6594, 0.7002], ["Al", 0.1415, 0.5444, 0.7074], ["O", 0.3517, 0.3949, 0.8221], ["Sc", 0.6436, 0.8192, 0.9394], ["O", 0.8303, 0.9111, 0.9467], ["Al", 0.0126, 0.7732, 0.2594], ["O", 0.1101, 0.4188, 0.6096], ["O", 0.464, 0.2695, 0.6712], ["O", 0.4149, 0.8276, 0.7784], ["Al", 0.1842, 0.9127, 0.4355], ["Al", 0.4243, 0.4257, 0.6728], ["O", 0.2723, 0.0356, 0.4131], ["Al", 0.8101, 0.5388, 0.0254], ["Al", 0.0366, 0.7414, 0.6082], ["O", 0.9796, 0.0125, 0.0982], ["O", 0.6869, 0.1911, 0.6498], ["O", 0.1341, 0.6795, 0.2585], ["O", 0.8127, 0.1808, 0.8778], ["Al", 0.7348, 0.7556, 0.1837], ["O", 0.8857, 0.4571, 0.4833], ["O", 0.0696, 0.8908, 0.5411], ["Al", 0.5667, 0.3489, 0.3934], ["Al", 0.7859, 0.0284, 0.841], ["O", 0.0983, 0.8134, 0.7468], ["O", 0.7053, 0.1103, 0.0662], ["O", 0.9435, 0.6185, 0.975], ["O", 0.5576, 0.4324, 0.5475], ["Al", 0.9942, 0.034, 0.2532], ["Al", 0.2193, 0.4126, 0.4916], ["O", 0.7673, 0.5206, 0.6983], ["O", 0.3683, 0.7187, 0.1778], ["O", 0.6047, 0.6646, 0.2122], ["O", 0.9415, 0.6851, 0.3753], ["O", 0.4718, 0.9421, 0.029], ["Al", 0.4785, 0.7207, 0.2879], ["O", 0.6935, 0.6672, 0.5169], ["O", 0.4667, 0.167, 0.0677], ["Al", 0.3044, 0.1831, 0.3923], ["O", 0.253, 0.6939, 0.9301], ["Al", 0.5036, 0.6887, 0.7563], ["O", 0.5712, 0.048, 0.2733], ["O", 0.5043, 0.6812, 0.9327], ["Al", 0.0765, 0.5802, 0.3712], ["O", 0.4427, 0.2467, 0.4329], ["O", 0.4441, 0.6049, 0.3865], ["O", 0.5196, 0.5276, 0.7536], ["Sc", 0.0358, 0.2533, 0.572], ["O", 0.9017, 0.3312, 0.6971], ["Al", 0.0102, 0.3203, 0.2266], ["O", 0.471, 0.6981, 0.5907], ["O", 0.2142, 0.488, 0.3578], ["Al", 0.9126, 0.3026, 0.8523], ["O", 0.6812, 0.8956, 0.1216], ["O", 0.6714, 0.2365, 0.4169], ["Al", 0.7907, 0.0915, 0.5842], ["O", 0.0656, 0.1706, 0.2751], ["O", 0.0631, 0.2896, 0.8749], ["O", 0.9946, 0.6017, 0.6827], ["O", 0.1599, 0.532, 0.0758], ["O", 0.6383, 0.4681, 0.0428], ["O", 0.1359, 0.6448, 0.51], ["O", 0.5334, 0.372, 0.2361], ["O", 0.219, 0.049, 0.0861], ["Al", 0.5707, 0.5775, 0.4797], ["Al", 0.1063, 0.6336, 0.9675], ["O", 0.656, 0.7404, 0.7655], ["Al", 0.6453, 0.9425, 0.3571], ["Al", 0.8144, 0.9964, 0.1034], ["O", 0.8367, 0.0496, 0.2684], ["Al", 0.5666, 0.041, 0.1192], ["O", 0.8345, 0.3951, 0.9541], ["O", 0.7501, 0.6972, 0.0215], ["O", 0.434, 0.0842, 0.8328], ["Sc", 0.2663, 0.5656, 0.2032], ["O", 0.7983, 0.5304, 0.1884], ["O", 0.898, 0.1583, 0.4875], ["Sc", 0.2005, 0.3918, 0.9612], ["Al", 0.8025, 0.1806, 0.3556], ["Al", 0.1815, 0.1777, 0.1626], ["O", 0.3704, 0.4168, 0.066], ["O", 0.3062, 0.2323, 0.2396], ["Al", 0.424, 0.2939, 0.1528], ["O", 0.1081, 0.3029, 0.1047], ["O", 0.5191, 0.8419, 0.3825]]}, "structure_after_r2scan": {"lattice_angstrom": [[11.108, -0.256, -0.107], [-0.256, 11.013, -0.135], [-0.107, -0.135, 11.61]], "sites_fractional": [["Sc", 0.4848, 0.4915, 0.9404], ["O", 0.8575, 0.0189, 0.6948], ["O", 0.2631, 0.9259, 0.918], ["O", 0.0584, 0.8997, 0.3189], ["O", 0.6403, 0.9683, 0.8205], ["O", 0.2, 0.2624, 0.4732], ["O", 0.8652, 0.739, 0.5858], ["Al", 0.9044, 0.4726, 0.6332], ["O", 0.294, 0.8117, 0.4881], ["O", 0.8999, 0.7779, 0.1628], ["O", 0.1132, 0.1484, 0.6868], ["O", 0.7087, 0.4725, 0.3425], ["O", 0.0582, 0.0305, 0.8705], ["O", 0.3621, 0.5161, 0.5577], ["Al", 0.449, 0.8514, 0.5112], ["O", 0.0141, 0.4615, 0.2783], ["Al", 0.906, 0.7739, 0.0062], ["Al", 0.1329, 0.169, 0.839], ["Sc", 0.6074, 0.3648, 0.6767], ["Sc", 0.6845, 0.2746, 0.9733], ["O", 0.5559, 0.3221, 0.8625], ["Al", 0.794, 0.7114, 0.4438], ["Al", 0.2511, 0.7979, 0.8098], ["Al", 0.1138, 0.9595, 0.995], ["Al", 0.288, 0.6688, 0.562], ["Sc", 0.3727, 0.7885, 0.0235], ["Al", 0.4986, 0.9773, 0.7498], ["O", 0.8655, 0.2956, 0.2609], ["O", 0.2749, 0.1963, 0.9087], ["Al", 0.6434, 0.4976, 0.1962], ["Al", 0.7361, 0.6636, 0.6556], ["Al", 0.3596, 0.0599, 0.9698], ["O", 0.7543, 0.8055, 0.3307], ["O", 0.4879, 0.9815, 0.5963], ["Sc", 0.5589, 0.1235, 0.4907], ["Sc", 0.0375, 0.9801, 0.6953], ["Al", 0.8568, 0.4665, 0.2929], ["O", 0.7068, 0.0087, 0.4773], ["O", 0.1169, 0.5147, 0.8752], ["O", 0.0645, 0.8063, 0.0035], ["Al", 0.406, 0.2519, 0.8221], ["O", 0.2652, 0.6484, 0.715], ["Al", 0.1365, 0.542, 0.7338], ["O", 0.3347, 0.4101, 0.851], ["Sc", 0.6414, 0.8243, 0.9372], ["O", 0.828, 0.915, 0.945], ["Al", 0.9992, 0.7507, 0.2765], ["O", 0.1903, 0.4176, 0.6495], ["O", 0.4229, 0.3041, 0.6772], ["O", 0.4141, 0.8362, 0.7763], ["Al", 0.1755, 0.9073, 0.4367], ["Al", 0.3598, 0.4499, 0.7043], ["O", 0.2691, 0.0314, 0.4074], ["Al", 0.8051, 0.5398, 0.0105], ["Al", 0.0305, 0.7364, 0.614], ["O", 0.9776, 0.0126, 0.1006], ["O", 0.6682, 0.1944, 0.6284], ["O", 0.13, 0.6771, 0.299], ["O", 0.8067, 0.1806, 0.8694], ["Al", 0.7395, 0.749, 0.1747], ["O", 0.9763, 0.4399, 0.5003], ["O", 0.0641, 0.8888, 0.5438], ["Al", 0.5893, 0.356, 0.3861], ["Al", 0.7906, 0.025, 0.8331], ["O", 0.1071, 0.8156, 0.74], ["O", 0.7049, 0.1185, 0.0682], ["O", 0.9407, 0.6215, 0.9705], ["O", 0.5708, 0.4324, 0.5214], ["Al", 0.9914, 0.0209, 0.2528], ["Al", 0.2522, 0.4101, 0.5013], ["O", 0.7579, 0.5064, 0.6738], ["O", 0.3698, 0.7257, 0.1829], ["O", 0.6071, 0.6565, 0.2027], ["O", 0.916, 0.6429, 0.3714], ["O", 0.4782, 0.9473, 0.0267], ["Al", 0.489, 0.7166, 0.2833], ["O", 0.6638, 0.6599, 0.5153], ["O", 0.4682, 0.1715, 0.0711], ["Al", 0.3053, 0.1823, 0.3913], ["O", 0.2506, 0.7003, 0.9294], ["Al", 0.4957, 0.6966, 0.757], ["O", 0.5755, 0.0417, 0.2742], ["O", 0.4999, 0.6898, 0.9323], ["Al", 0.0682, 0.5535, 0.4031], ["O", 0.4503, 0.2439, 0.4285], ["O", 0.4426, 0.599, 0.3684], ["O", 0.4987, 0.5342, 0.7496], ["Sc", 0.0448, 0.2675, 0.5723], ["O", 0.9288, 0.334, 0.7], ["Al", 0.0213, 0.3115, 0.231], ["O", 0.4605, 0.7127, 0.5918], ["O", 0.2127, 0.4834, 0.3796], ["Al", 0.9111, 0.3065, 0.8486], ["O", 0.6898, 0.8936, 0.1242], ["O", 0.6807, 0.233, 0.402], ["Al", 0.7886, 0.1003, 0.5827], ["O", 0.0716, 0.1614, 0.276], ["O", 0.0562, 0.2862, 0.8954], ["O", 0.9963, 0.5939, 0.693], ["O", 0.1658, 0.5522, 0.0886], ["O", 0.6346, 0.4583, 0.0407], ["O", 0.1287, 0.6468, 0.5263], ["O", 0.5375, 0.3753, 0.2396], ["O", 0.2236, 0.0491, 0.0834], ["Al", 0.5149, 0.5794, 0.5028], ["Al", 0.1046, 0.6402, 0.9767], ["O", 0.6554, 0.7336, 0.7633], ["Al", 0.6658, 0.9371, 0.343], ["Al", 0.8127, 0.0069, 0.0973], ["O", 0.8345, 0.0438, 0.2699], ["Al", 0.5661, 0.05, 0.1245], ["O", 0.8226, 0.3999, 0.9342], ["O", 0.7462, 0.6982, 0.0135], ["O", 0.4381, 0.0935, 0.8291], ["Sc", 0.2571, 0.5787, 0.2333], ["O", 0.8066, 0.5324, 0.1635], ["O", 0.9015, 0.1678, 0.4914], ["Sc", 0.1972, 0.4004, 0.9817], ["Al", 0.8152, 0.1815, 0.3556], ["Al", 0.1858, 0.1715, 0.1667], ["O", 0.373, 0.4179, 0.0717], ["O", 0.3116, 0.231, 0.244], ["Al", 0.4246, 0.2991, 0.156], ["O", 0.1189, 0.3006, 0.1156], ["O", 0.5273, 0.8409, 0.3807]]}, "run_times": ["r²SCAN and HSE06 on the channel's crystal in our DFT code (8 atoms): 26 s on 16 vCPUs (Intel Xeon).", "melt and quench of the insulator on the channel with PET-MAD, 10 runs (239 atoms): 717 to 1,702 s each on 16 vCPUs (AMD EPYC, Intel Xeon).", "r²SCAN relaxation of the stack in our DFT code, 10 runs (239 atoms): 84 to 272 s each on 16 vCPUs (AMD EPYC, Intel Xeon).", "melt, quench and vibrations of the glass with PET-MAD, on its energy's gradient, 6 runs (125 atoms): 2,497 to 2,616 s each on 4 vCPUs (Intel Xeon).", "r²SCAN relaxation of the glass in our DFT code, 6 runs (125 atoms): 159 to 371 s each on 16 vCPUs (Intel Xeon).", "levels of the glass in our DFT code, once with HSE06 and twice with dielectric-dependent PBE0, 6 runs (125 atoms): 276 to 1,041 s each on 16 vCPUs (Intel Xeon)."]}